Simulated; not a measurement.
{"formula": "Ac3CuMn2O9", "space_group": "P-3m1", "property": "magnetocrystalline anisotropy and orbital moments", "method": {"name": "r²SCAN with spin–orbit coupling, by second variation with a local stand-in for r²SCAN's exchange–correlation kernel in the spins' response", "program": "dft", "known_error": "On 20 ferromagnetic metals in our tests, given their measured structures and orders, it had the measured easy direction for 15 and the anisotropy constant within a factor of two for 10, but another order can reverse its sign."}, "notes": ["The finest k-mesh has 2,304 points, with 108 empty bands and a smearing of 0.1 eV.", "The remaining notes are on the crystal's structure and ground state.", "r²SCAN+U can choose the wrong magnetic order, or give one to a crystal that really has none."], "caution": "The crystal's structure or ground state is in some doubt; see the notes after the results.", "values": {"anisotropy_constant_MJ_per_m3": null}, "structure": {"cell": {"a": 5.573, "c": 6.837}, "sites": [["Cu", "1a", 0, 0, 0], ["Mn", "2d", "1/3", "2/3", 0.3329], ["Ac", "1b", 0, 0, 0.5], ["Ac", "2d", "1/3", "2/3", 0.8388], ["O", "3f", 0.5, 0, 0.5], ["O", "6i", 0.1725, 0.8275, 0.1748]], "relaxed_in": "r²SCAN+U (U = 3 eV on Cu and 1.7 eV on Mn)", "starting_structure": "a calculated one from the Alexandria database"}, "ground_state": {"method": "r²SCAN+U", "program": "dft", "energy_above_hull_meV_per_atom": 3, "magnetic_order": "ferrimagnetic"}, "notes_on_the_results": {"notes": ["None of the figures below is given as a value, since it is an oxide or a halide that comes out as a metal, which is often false and then spoils the anisotropy.", "Spin–orbit coupling is added to the collinear state by second variation. In r²SCAN the spin moments within atomic spheres are Cu −0.48, Mn 2.80 μB. This calculation leaves out the U, so its moments and gap differ from the ground state's. The net spin moment gives μ₀M = 0.38 T. The magnetic atoms are taken to be those of Mn.", "The easy axis comes out as c. Spins at right angles to it, along a, cost 0.0025 meV per magnetic atom more, so K = 0.0043 MJ/m³, to within about 0.0010 from the k-points and their smearing.", "Orbital moments within atomic spheres, in second variation, with the spins along c and then along a, and positive where parallel to the atom's spin: Cu 0.039 and 0.040; Mn −0.012 and −0.012 μB.", "The remaining notes are on the crystal's structure and ground state.", "The gap depends on the magnetic order: on the k-points of the final runs in r²SCAN+U, an order with opposed spins at +14.9 meV per Mn has a gap of about 0.4 eV, where the given order has none.", "The crystal comes out as a metal with its U, which suits insulators: a U favours moments, and an order of charges or orbitals that would open a gap can be missed."]}, "run_times": {"this_property": ["r²SCAN single point with force-theorem magnetic anisotropy, 2 runs (15 atoms, 288 k-points, spin-polarised): 31 s and 2.4 min (2,304-point k-mesh for the non-self-consistent bands) on 16 vCPUs.", "pymatgen, Ewald sums of magnetic dipoles: 1 s on 4 vCPUs (Intel Xeon).", "Together these used 47 vCPU-minutes."]}}